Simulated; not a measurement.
{"formula": "Fe2AlO4", "space_group": "I-4m2", "property": "electronic permittivity and Born charges", "method": {"name": "HSE06 perturbation theory, with the ions held, on the structure from r²SCAN+U (U = 2.5 eV on Fe), in its magnetic order", "program": "dft", "known_error": "In our tests of HSE06 on 15 magnetic insulators, beside four in which it gave no value or didn't finish, the electronic permittivity was typically 6% from the measured one, and no crystal's mean error was much over 10%, except in two compounds of Eu, whose values were 20 and 51% too high."}, "notes": ["The remaining notes are on the crystal's structure and ground state.", "In our tests on oxides, the gap in r²SCAN with a U missed measured ones by 0.5 eV on average, and was about as often too wide as too narrow.", "r²SCAN+U can choose the wrong magnetic order, or give one to a crystal that really has none.", "With a U, an order of the d orbitals can distort a crystal far more than it really does."], "caution": "Some of these results are doubtful; see the notes after them.", "values": {"electronic_permittivity": null, "refractive_index": null, "principal_refractive_indices": null, "birefringence": null, "reflectance_below_the_gap": null, "electronic_polarisability_Å3_per_formula_unit": null, "electronic_permittivity_tensor": null, "born_charges_e": null}, "structure": {"cell": {"a": 5.88, "c": 8.252}, "sites": [["Fe", "8i", 0.2445, 0, 0.3742], ["Al", "2a", 0, 0, 0], ["Al", "2c", 0, 0.5, 0.25], ["O", "8i", 0.2482, 0, 0.1271], ["O", "8i", 0.2542, 0, 0.6231]], "relaxed_in": "r²SCAN+U (U = 2.5 eV on Fe)", "starting_structure": "a calculated one from the Materials Project"}, "ground_state": {"method": "r²SCAN+U", "program": "dft", "energy_above_hull_meV_per_atom": 63, "magnetic_order": "antiferromagnetic", "kind_of_order_is_decided_in_this_method": false}, "notes_on_the_results": {"notes": ["The numbers that follow are only as calculated, and are too unsure to count as results. The response to a field didn't converge with the k-points of our usual mesh, and a run on a finer one gave no result.", "Electronic permittivity ε∞, with the ions held: 34.16 in the plane of a and b and 4.17 along c, with a mean of 24.16. Well below the gap and above the vibrations, the mean gives a refractive index of 4.916, and the birefringence is 3.803, with the lower index for a field along c.", "Born charges in e, as means over directions: Fe +2.47 (principal values +1.85, +2.14 and +3.41), Al1 −0.70 (principal values −2.65, −2.65 and +3.19), Al2 +6.40 (principal values +3.06, +8.07 and +8.07), O1 −5.29 (principal values −12.16, −5.30 and +1.59), O2 +1.40 (principal values −6.15, +0.77 and +9.57).", "Where the gap without exact exchange is narrow or closed, as it is here, HSE06's electronic permittivity can be far off.", "The structure's stability wasn't tested in HSE06. In PBEsol+U a vibration at Γ is imaginary, at 521i cm⁻¹.", "The remaining notes are on the crystal's structure and ground state.", "The crystal's structure is within 0.1 Å of space group Fd-3m.", "The crystal's relaxation began in space group Fd-3m with 14 atoms in the primitive cell, and didn't keep that symmetry.", "Another structure of this formula, one from the Materials Project in space group Imma, which starts out like the crystal and relaxes to a lower minimum, lies 6 meV per atom below the crystal.", "Against the structure on which the magnetic orders were first compared, the lowest one's relaxation shifts atoms by up to 0.04 Å."]}, "run_times": {"this_property": ["HSE06 single point (28 atoms, 36 k-points, spin-polarised): 5.8 min on 16 vCPUs (AMD EPYC).", "HSE06 DFPT permittivity and Born charges with their ground state (28 atoms, 36 k-points, spin-polarised): 86 min on 32 vCPUs (AMD EPYC).", "PBEsol+U single point, 3 runs (28 atoms, spin-polarised): from 13 s (36 k-points) to 35 s (150 k-points) on 4 vCPUs (AMD EPYC), summing to 69 s.", "PBEsol+U search for the lowest filling of the orbitals (28 atoms, 8 k-points, spin-polarised, light settings): 64 s on 4 vCPUs (AMD EPYC).", "PBEsol+U single point with band energies, 2 runs (28 atoms, 150 k-points, spin-polarised): 19 s (bands at 24 k-points) and 35 s (bands at 68 k-points) on 16 vCPUs (AMD EPYC).", "HSE06 DFPT permittivity and Born charges with their ground state, unfinished (28 atoms, 108 k-points, spin-polarised): 10 h on 32 vCPUs (AMD EPYC).", "Together these used 368 vCPU-hours."]}}